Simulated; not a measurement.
{"formula": "IrGe", "space_group": "Pnma", "property": "relaxed structure and ground state", "method": {"name": "r²SCANh", "program": "dft", "in_general": "The crystal is relaxed with density functional theory in a plane-wave PAW code, using r²SCANh, a hybrid of r²SCAN with a tenth of exact exchange, with spin. DFT starts from a learned potential's guess (PET-MAD or PET-OMat) where that lies near the starting structure, and from the starting structure too where the guess goes far. A few collinear magnetic orders are tried wherever a moment survives, and the relaxation keeps the starting symmetry unless such an order lowers it. All this is at 0 K, for perfectly ordered crystals, without zero-point energy, spin–orbit coupling, a Hubbard U or long-range dispersion forces. Here r²SCAN relaxes each crystal first and searches its magnetic orders. r²SCANh then relaxes it again on a coarser k-mesh, and its energy is corrected to the usual mesh by the change that r²SCAN shows between the two. That leaves an error of about 2 meV per atom in an insulator, and up to 20 in a metal. Where both functionals give a crystal no moments and a gap of over 0.15 eV, and r²SCAN shows that the coarser mesh displaces its structure, that is corrected in the same way."}, "notes": ["r²SCANh began from r²SCAN's result, and ran on a coarser k-mesh. Its energy is corrected to the usual mesh by the change that r²SCAN shows between the two, which in a metal leaves it uncertain by 5 to 20 meV per atom."], "structure": {"cell": {"a": 5.567, "b": 3.533, "c": 6.282}, "sites": [["Ir", "4c", 0.0008, 0.25, 0.2086], ["Ge", "4c", 0.1912, 0.25, 0.576]], "relaxed_in": "r²SCANh", "starting_structure": "a measured one from the Crystallography Open Database", "before_relaxation": {"space_group": "Pnma", "cell": {"a": 5.611, "b": 3.49, "c": 6.281}, "sites": [["Ir", "4c", 0.01, 0.25, 0.192], ["Ge", "4c", 0.185, 0.25, 0.59]]}}, "values": {"volume_Å3_per_atom": 15.44, "density_g_per_cm3": 14.24, "formation_energy_eV_per_atom": -0.4, "band_gap_eV": 0.0, "magnetic_order": "none"}, "measured": ["Measured at an unlisted temperature: a = 5.611 Å, b = 3.490 Å and c = 6.281 Å (Wyckoff, Crystal Structures, volume 1, 1963; COD 9008933). The relaxed volume is 0.5% larger. In the measured cell, the relaxed fractional coordinates put every atom within 0.12 Å of its measured place."], "notes_on_the_results": {"notes": ["Relaxed IrGe: space group Pnma, 8 atoms in the primitive cell, 15.44 Å³ per atom, 14.24 g/cm³", "Neighbours: Ir has 6 Ge at 2.47 to 2.60 Å and 4 Ir (2 at 2.83 and 2 at 3.16 Å). Ge has 6 Ir at 2.47 to 2.60 Å and 2 Ge at 2.93 Å.", "Formation energy: −0.400 eV per atom, from fcc Ir (space group Fm-3m) and Ge (space group Fd-3m).", "Magnetism: no moments. No lower state with moments came from a search in r²SCAN, or from a start with high spins in r²SCANh.", "r²SCAN had relaxed the crystal to 15.63 Å³ per atom.", "Band gap (r²SCANh): none, so it is a metal."]}, "run_times": {"this_calculation": ["r²SCAN single point, 7 runs (8 atoms): from 5 s (108 k-points) to 22 s (72 k-points, spin-polarised) on 4 vCPUs, summing to 95 s.", "r²SCAN relaxation (8 atoms, 320 k-points, 6 steps): 6 s on 16 vCPUs (AMD EPYC).", "r²SCAN relaxation (8 atoms, 672 k-points, 6 steps): 67 s on 4 vCPUs (Intel Xeon Platinum 8259CL).", "r²SCANh single point, 3 runs (8 atoms, 108 k-points): from 69 s to 86 s (both of those: spin-polarised) on 16 vCPUs, summing to 3.9 min.", "r²SCANh relaxation (8 atoms, 108 k-points, 5 steps): 5.4 min on 16 vCPUs (Intel Xeon).", "Together these used 2.7 vCPU-hours."]}}